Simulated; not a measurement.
{"formula": "Sr3CrSbO7", "space_group": "I4mm", "property": "Mössbauer parameters", "of": {"nucleus": "121Sb"}, "method": {"name": "r²SCAN", "program": "dft", "known_error": "In our tests its isomer shifts missed 16 measured ones by 0.5 mm/s on average, and its quadrupole couplings missed 83 measured ones of various elements, three of them Sb's, by 10% in the median."}, "notes": ["Those differ slightly, which adds to the error of any difference between the runs, and can by itself fail a check.", "The parameters are for atoms at rest. Velocities are for the γ ray of 37.13 keV. They are calculated without the U, on the structure and in the magnetic order that r²SCAN+U gave. The coupling is eQVzz, for the ground level's tabulated quadrupole moment Q of −543 mb (Stone, IAEA, INDC(NDS)-0833, 2021).", "The hyperfine field rests on the calculated magnetic order, leaves out its orbital and dipolar parts, and isn't given as a value. At Sb in Pd₂MnSb it was 15% too large (Phys. Rev. C 13, OSTI 7362589).", "The isomer shift is against InSb, from the density at the nucleus by a straight line that is fitted to the measured shifts of 16 sites. In our tests that line put InSb itself at +0.47 mm/s, and not at zero. How well it ranks similar crystals hasn't been tested.", "Spin–orbit coupling is left out, which can move the gradients at and beside Sb. In our tests it moved some heavy elements' by next to nothing, and Bi's in Bi₂Se₃ by over half.", "The gradients are those of the magnetic state, whose order, uneven filling of the orbitals or slight distortion can give a site a gradient or an asymmetry that the structure's symmetry forbids.", "The remaining notes are on the crystal's structure and ground state.", "In our tests on oxides, the gap in r²SCAN with a U missed measured ones by 0.5 eV on average, and was about as often too wide as too narrow.", "r²SCAN+U can choose the wrong magnetic order, or give one to a crystal that really has none."], "structure": {"cell": {"a": 3.942, "c": 20.743}, "sites": [["Sr", "2a", 0, 0, 0], ["Sr", "2a", 0, 0, 0.1628], ["Sr", "2a", 0, 0, 0.3712], ["Cr", "2a", 0, 0, 0.5773], ["Sb", "2a", 0, 0, 0.7765], ["O", "2a", 0, 0, 0.483], ["O", "2a", 0, 0, 0.6845], ["O", "2a", 0, 0, 0.8719], ["O", "4b", 0, 0.5, 0.0828], ["O", "4b", 0, 0.5, 0.2808]], "relaxed_in": "r²SCAN+U (U = 1 eV on Cr)", "starting_structure": "a calculated one, made by putting other elements into a structure from the Materials Project or the Crystallography Open Database and relaxing it with the learned potential PET-OMat"}, "values": {"sites": {"Sb": {"isomer_shift_mm_per_s": 8.46, "quadrupole_coupling_mm_per_s": 7.85, "Vzz_1e21_V_per_m2": -17.9, "asymmetry": 0, "Vzz_axis": "along c (towards a neighbouring O)", "contact_hyperfine_field_T": null}}}, "ground_state": {"method": "r²SCAN+U", "program": "dft", "energy_above_hull_meV_per_atom": 22, "magnetic_order": "antiferromagnetic"}, "notes_on_the_results": {"notes": ["At Sb the calculation gives a contact hyperfine field of size 2.2 T.", "By Löwdin's projections, Sb's valence shell holds 0.90 s and 1.77 p electrons, of which the p orbital along the axis of Vzz holds 0.61 electrons, and the two across it 0.58 each on average. These counts move charge from anions to cations, so they compare only between sites with like neighbours, and to about 0.03 electron. In our tests an imbalance of under 0.2 electron followed the gradient poorly. In a few test crystals an s electron was worth about −19 mm/s of shift, and a p electron +1."]}, "run_times": {"this_property": ["r²SCAN single point (24 atoms, 36 k-points, spin-polarised): 33 s on 4 vCPUs (AMD EPYC).", "r²SCAN single point (24 atoms, 189 k-points, spin-polarised): 26 s on 16 vCPUs (AMD EPYC).", "r²SCAN single point with electric field gradients (24 atoms, 189 k-points, spin-polarised): 50 s on 16 vCPUs (AMD EPYC).", "r²SCAN single point (24 atoms, 189 k-points, spin-polarised): 67 s on 16 vCPUs (AMD EPYC).", "Together these used 40 vCPU-minutes."]}}